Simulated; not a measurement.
{"material": "amorphous SiO₂/largely crystalline HfO₂ with an oxide layer of 75% Nd and 25% In", "family": "dipole layers between amorphous silica and largely crystalline hafnia", "design": {"dopant": "In", "codopant": "Nd", "share": 75}, "added_cations_1e14_per_cm2": {"In": 1.81, "Nd": 5.44}, "method": "Learned potentials made this structure. NEP89 quenched the two films, and PET-MAD relaxed them, and then, with every mass set to 25 u, melted the middle of the stack at 5000 K, held it at 3200 K for 4.5 ps, cooled it to 1400 K in 9 ps and then to 100 K, and relaxed it. r²SCAN in our DFT code at 500 eV (PAW, Γ point, dipole correction) then relaxed it for up to 12 steps, towards 0.12 eV/Å. Atoms tagged 0 stayed where the potentials put them, and those tagged 2 moved as one body. The undoped stacks' and crystalline oxides' values were calculated beforehand in our DFT code, with the same PAW files. A threshold shift is the vacuum step of a blank, which is the same stack with a layer of HfO₂, less this stack's. The learned potential is poor for open 4f shells, so it melted La in place of Nd, and only the DFT relaxation tells the two apart. There Nd is trivalent, with its 4f electrons held in the core, so their levels are left out of the gap.", "check_against_measurements": "This method missed its check: for six elements, differences between mean shifts were 0.32 V off, where 0.25 was allowed and predicting no change gives 0.44. That supports a large change's direction, and not its size. The other quantities are unchecked. No measured shift was compared for In. No measured shift was compared for Nd.", "limits": "There is no silicon channel, gate metal or fixed charge, and the layer was put at the interface by hand. The potentials have no explicit long-range electrostatics. PET-MAD's energies favour large dipoles more than r²SCAN's do, so it probably exaggerates differences between layers. The slab's free faces can set its gap. The melt's height is fixed by an assumed volume for each oxide, which the added thickness mostly repeats.", "note": "This is one small glass. Its step scatters from glass to glass by 0.6 to 1.2 V, depending on the layer, so only the mean of many is a prediction. A state's shares are as our DFT code divides it among the atoms, and another division would give other shares.", "caution": "Some of these results are doubtful; see the notes after them.", "zero_of_the_shifts": "The blank only adds HfO₂ to HfO₂, which should shift nothing, yet its vacuum step lies 0.26 ± 0.05 V from that of the stack with no layer, for an unknown cause. So the zero of these shifts is unsure by about that much, and those from the blank were mostly more negative than the measured ones.", "threshold_shift_of_all_cells_V": {"mean": -0.506, "standard_error": 0.07, "cells": 128, "mean_from_the_stack_with_no_layer": -0.242}, "r2SCAN": {"vacuum_step_hafnia_less_silica_eV": -1.144, "slab_gap_eV": 3.608, "highest_filled_state_shares": {"O": 0.94, "Si": 0.02, "Hf": 0.01, "Nd": 0.03, "In": 0.0}, "lowest_empty_state_shares": {"O": 0.55, "Si": 0.03, "Hf": 0.08, "Nd": 0.19, "In": 0.15}, "threshold_shift_V": 0.042, "largest_force_left_eV_per_angstrom": 0.095, "dopants": {"In": {"effective_coordination_number": 4.98, "oxygen_bond_angstrom": 2.143, "share_of_its_oxygens_on_Si": 0.82, "share_of_its_oxygens_on_Hf": 0.18}, "Nd": {"effective_coordination_number": 5.1, "oxygen_bond_angstrom": 2.385, "share_of_its_oxygens_on_Si": 0.58, "share_of_its_oxygens_on_Hf": 0.46}}, "Si_O_Si_bridges": 40, "oxygens_on_one_Si": 16, "O_O_bonds": 0}, "structure_from_the_learned_potentials": {"cell_angstrom": [10.5, 10.5, 29.0], "elements": "O Si O Si O O Si Si O Si O Si O O O O Si O O O O Si Si O O O Si O O O O O Si O O O O Si O O O O Si O O Si Si Si O O O Si O O Si O O O O O O Si Si O O O O O Si Si Si Si O O O O O Hf O Hf O Hf O O O O Hf O O O Hf O O O Hf Hf O O O O O Hf O O O Hf O O O O O Hf Hf Hf Hf Hf Hf O O Hf O O O O Hf Hf O Hf O O Hf O Hf O O O O Hf Hf Hf O O O O O O O Nd O O In In Nd O O O Nd Nd O O Nd Nd O O", "tags": "11000111100000111010100001100110101010001001010000001100100111111111110012121112111122121221121111122122122212211212212221221212222211112212121111111111111111111111", "positions_angstrom": [[2.992, 5.162, 13.635], [6.378, 1.216, 10.328], [5.775, 4.204, 5.378], [0.482, 7.724, 6.021], [7.397, 4.171, 7.388], [2.911, 3.514, 9.729], [3.975, 8.385, 11.49], [3.837, 6.763, 16.657], [6.74, 1.044, 11.889], [7.151, 4.893, 5.941], [1.87, 5.605, 8.256], [2.647, 4.184, 8.267], [4.549, 8.046, 6.279], [10.038, 4.964, 7.252], [7.08, 2.422, 9.48], [6.44, 5.338, 10.52], [6.112, 6.708, 9.734], [0.224, 9.252, 5.476], [7.472, 7.704, 9.652], [6.677, 8.81, 7.392], [4.841, 1.615, 10.087], [1.114, 0.074, 5.929], [10.056, 5.0, 5.621], [2.691, 8.866, 8.182], [0.391, 0.531, 7.297], [1.569, 2.04, 14.126], [1.752, 1.279, 12.732], [0.072, 7.45, 7.596], [1.223, 1.496, 5.148], [10.186, 5.856, 9.756], [0.47, 1.488, 11.767], [8.544, 4.627, 5.117], [2.448, 9.879, 9.452], [0.797, 4.043, 5.141], [0.773, 5.356, 12.131], [3.434, 2.932, 5.432], [6.835, 10.215, 9.711], [5.918, 7.465, 6.91], [4.088, 4.281, 7.531], [10.306, 6.548, 5.139], [2.848, 5.452, 16.709], [8.363, 1.619, 7.482], [0.286, 5.98, 8.277], [6.517, 4.143, 13.138], [2.669, 10.062, 5.982], [7.11, 5.198, 12.025], [9.507, 0.617, 8.105], [7.537, 9.067, 8.737], [5.611, 6.534, 8.202], [2.092, 7.518, 5.969], [8.942, 9.605, 8.209], [4.738, 3.371, 6.335], [9.438, 9.905, 11.791], [9.726, 1.126, 9.611], [7.131, 2.637, 7.872], [1.788, 3.089, 7.394], [8.676, 4.887, 11.739], [5.706, 2.26, 7.105], [6.842, 6.506, 5.973], [6.841, 6.613, 12.81], [3.638, 9.63, 10.488], [10.343, 0.324, 10.852], [1.471, 5.673, 13.586], [5.111, 7.557, 10.641], [9.599, 7.35, 11.889], [0.978, 9.706, 10.238], [4.784, 8.975, 12.76], [2.499, 0.988, 9.227], [3.298, 2.012, 10.234], [9.935, 5.856, 11.374], [1.808, 2.898, 5.757], [3.081, 8.616, 6.617], [0.308, 0.249, 18.212], [2.122, 8.989, 23.879], [6.97, 3.077, 18.711], [5.623, 8.987, 23.875], [1.765, 10.248, 16.116], [0.388, 6.718, 19.707], [7.486, 5.567, 18.126], [3.874, 2.59, 23.441], [4.895, 7.132, 15.468], [3.732, 1.46, 19.64], [7.808, 0.316, 17.972], [3.003, 8.13, 16.785], [3.876, 4.059, 22.05], [7.375, 4.058, 22.06], [5.692, 4.499, 18.145], [2.132, 6.546, 23.824], [2.398, 8.027, 19.519], [0.372, 4.062, 22.063], [7.372, 2.585, 23.446], [7.508, 8.197, 18.032], [3.612, 0.273, 18.113], [9.122, 6.545, 23.831], [4.121, 7.099, 19.916], [0.38, 1.406, 19.86], [1.684, 2.899, 16.922], [9.186, 3.185, 16.724], [0.258, 5.257, 18.16], [2.126, 3.738, 23.871], [7.377, 1.333, 21.86], [7.475, 8.711, 16.067], [3.881, 6.588, 21.865], [0.365, 1.336, 21.865], [1.867, 2.708, 19.69], [5.626, 5.177, 22.348], [0.37, 9.308, 22.066], [7.376, 6.586, 21.869], [4.682, 6.431, 18.031], [3.871, 9.308, 22.059], [9.121, 3.737, 23.879], [8.903, 4.11, 18.392], [2.128, 4.209, 18.342], [3.874, 7.839, 23.452], [2.063, 9.521, 18.033], [0.372, 7.841, 23.459], [9.123, 5.178, 22.355], [2.105, 0.18, 20.216], [5.624, 1.294, 23.811], [7.373, 7.838, 23.455], [3.872, 1.333, 21.86], [9.118, 0.104, 20.233], [7.375, 9.305, 22.061], [5.624, 6.544, 23.825], [9.188, 9.35, 18.487], [0.371, 2.59, 23.449], [5.588, 0.751, 20.116], [5.624, 10.421, 22.342], [0.375, 6.588, 21.874], [9.121, 8.989, 23.883], [2.121, 10.425, 22.348], [5.62, 3.736, 23.872], [7.374, 6.928, 19.728], [4.509, 1.42, 14.664], [1.185, 7.282, 14.036], [9.162, 5.44, 20.199], [2.121, 1.298, 23.816], [9.121, 10.425, 22.349], [7.452, 1.341, 19.609], [2.126, 5.178, 22.349], [0.648, 4.947, 14.798], [9.119, 1.295, 23.822], [4.071, 3.337, 18.604], [5.636, 5.437, 20.151], [0.312, 8.017, 18.066], [2.617, 7.59, 11.705], [9.291, 2.611, 19.672], [3.548, 9.691, 14.797], [1.891, 10.176, 13.056], [9.16, 7.947, 19.994], [0.824, 8.46, 12.28], [6.302, 5.742, 14.72], [0.167, 1.45, 16.013], [2.132, 5.478, 20.09], [5.608, 4.309, 16.1], [5.738, 8.109, 20.103], [3.165, 3.493, 15.115], [10.372, 6.722, 15.985], [6.928, 9.906, 14.526], [2.983, 1.866, 11.828], [7.265, 8.938, 12.3], [6.485, 1.815, 14.082], [7.945, 6.946, 15.358], [9.304, 9.216, 16.263]]}, "structure_after_r2SCAN": {"cell_angstrom": [10.5, 10.5, 29.0], "elements": "O Si O Si O O Si Si O Si O Si O O O O Si O O O O Si Si O O O Si O O O O O Si O O O O Si O O O O Si O O Si Si Si O O O Si O O Si O O O O O O Si Si O O O O O Si Si Si Si O O O O O Hf O Hf O Hf O O O O Hf O O O Hf O O O Hf Hf O O O O O Hf O O O Hf O O O O O Hf Hf Hf Hf Hf Hf O O Hf O O O O Hf Hf O Hf O O Hf O Hf O O O O Hf Hf Hf O O O O O O O Nd O O In In Nd O O O Nd Nd O O Nd Nd O O", "tags": "11000111100000111010100001100110101010001001010000001100100111111111110012121112111122121221121111122122122212211212212221221212222211112212121111111111111111111111", "positions_angstrom": [[3.328, 5.251, 13.422], [6.423, 1.212, 10.317], [5.775, 4.204, 5.378], [0.482, 7.724, 6.021], [7.397, 4.171, 7.388], [2.941, 3.517, 9.716], [4.077, 8.354, 11.426], [4.32, 6.789, 16.473], [6.808, 1.03, 11.865], [7.151, 4.893, 5.941], [1.87, 5.605, 8.256], [2.647, 4.184, 8.267], [4.549, 8.046, 6.279], [10.038, 4.964, 7.252], [7.134, 2.42, 9.48], [6.624, 5.274, 10.422], [6.188, 6.655, 9.711], [0.224, 9.252, 5.476], [7.51, 7.703, 9.644], [6.677, 8.81, 7.392], [4.905, 1.611, 10.015], [1.114, 0.074, 5.929], [10.056, 5.0, 5.621], [2.691, 8.866, 8.182], [0.391, 0.531, 7.297], [1.759, 2.112, 14.039], [1.909, 1.292, 12.679], [0.072, 7.45, 7.596], [1.223, 1.496, 5.148], [10.228, 5.896, 9.758], [0.602, 1.478, 11.74], [8.544, 4.627, 5.117], [2.515, 9.877, 9.451], [0.797, 4.043, 5.141], [0.974, 5.406, 12.076], [3.434, 2.932, 5.432], [6.851, 10.197, 9.723], [5.918, 7.465, 6.91], [4.088, 4.281, 7.531], [10.306, 6.548, 5.139], [3.359, 5.455, 16.52], [8.363, 1.619, 7.482], [0.286, 5.98, 8.277], [6.766, 4.071, 13.028], [2.669, 10.062, 5.982], [7.305, 5.155, 11.92], [9.507, 0.617, 8.105], [7.537, 9.067, 8.737], [5.611, 6.534, 8.202], [2.092, 7.518, 5.969], [8.942, 9.605, 8.209], [4.738, 3.371, 6.335], [9.498, 9.949, 11.809], [9.765, 1.113, 9.61], [7.131, 2.637, 7.872], [1.788, 3.089, 7.394], [8.885, 4.874, 11.72], [5.706, 2.26, 7.105], [6.842, 6.506, 5.973], [7.037, 6.585, 12.672], [3.759, 9.6, 10.414], [10.417, 0.331, 10.847], [1.799, 5.723, 13.468], [5.154, 7.427, 10.631], [9.748, 7.383, 11.912], [1.053, 9.712, 10.25], [4.938, 8.961, 12.654], [2.559, 0.982, 9.211], [3.371, 2.022, 10.184], [10.103, 5.895, 11.384], [1.808, 2.898, 5.757], [3.081, 8.616, 6.617], [0.757, 0.273, 18.014], [2.619, 9.006, 23.666], [7.456, 3.124, 18.562], [6.12, 9.004, 23.662], [2.14, 10.242, 15.948], [0.888, 6.763, 19.484], [7.954, 5.599, 17.916], [4.37, 2.606, 23.229], [5.415, 7.145, 15.323], [4.222, 1.455, 19.407], [8.292, 0.384, 17.78], [3.511, 8.174, 16.584], [4.372, 4.076, 21.838], [7.872, 4.075, 21.847], [6.155, 4.499, 17.957], [2.628, 6.563, 23.611], [2.827, 8.013, 19.317], [0.869, 4.079, 21.85], [7.869, 2.602, 23.233], [7.925, 8.243, 17.838], [4.089, 0.285, 17.871], [9.619, 6.562, 23.618], [4.584, 7.112, 19.71], [0.872, 1.424, 19.663], [2.122, 2.912, 16.768], [9.634, 3.237, 16.558], [0.74, 5.298, 17.96], [2.623, 3.755, 23.658], [7.874, 1.35, 21.647], [7.854, 8.674, 15.881], [4.378, 6.604, 21.652], [0.862, 1.353, 21.652], [2.354, 2.72, 19.492], [6.122, 5.193, 22.135], [0.867, 9.324, 21.853], [7.872, 6.602, 21.656], [5.167, 6.45, 17.844], [4.368, 9.324, 21.846], [9.618, 3.753, 23.666], [9.367, 4.142, 18.234], [2.61, 4.222, 18.154], [4.371, 7.855, 23.239], [2.511, 9.543, 17.816], [0.869, 7.858, 23.246], [9.62, 5.194, 22.142], [2.591, 0.184, 19.99], [6.121, 1.31, 23.598], [7.87, 7.854, 23.243], [4.368, 1.349, 21.647], [9.606, 0.114, 20.026], [7.872, 9.322, 21.848], [6.121, 6.56, 23.612], [9.633, 9.382, 18.26], [0.868, 2.606, 23.236], [6.077, 0.766, 19.904], [6.121, 10.438, 22.129], [0.872, 6.605, 21.661], [9.618, 9.006, 23.67], [2.618, 10.442, 22.135], [6.117, 3.752, 23.659], [7.838, 6.95, 19.527], [4.716, 1.496, 14.521], [1.422, 7.295, 13.988], [9.645, 5.461, 20.0], [2.618, 1.314, 23.603], [9.618, 10.442, 22.136], [7.944, 1.376, 19.421], [2.623, 5.195, 22.136], [1.12, 4.924, 14.725], [9.616, 1.311, 23.61], [4.559, 3.339, 18.432], [6.118, 5.456, 19.947], [0.766, 8.044, 17.816], [2.698, 7.611, 11.656], [9.795, 2.628, 19.475], [3.93, 9.804, 14.659], [2.106, 10.208, 13.027], [9.635, 7.964, 19.756], [0.962, 8.516, 12.31], [6.731, 5.689, 14.61], [0.55, 1.49, 15.917], [2.628, 5.488, 19.888], [6.026, 4.224, 15.922], [6.201, 8.119, 19.918], [3.422, 3.558, 14.896], [10.702, 6.68, 15.862], [7.138, 9.892, 14.405], [3.12, 1.893, 11.78], [7.375, 8.923, 12.227], [6.743, 1.837, 13.995], [8.395, 6.915, 15.178], [9.666, 9.251, 16.036]]}, "notes_on_the_results": {"known_limit": "Where our DFT code holds a lanthanide's 4f shell in the core, it uses pslibrary's PAW files with an added f projector. That projector was set by agreement with VASP, so a repeat in VASP isn't wholly independent. "}, "run_times": ["melt and quench of 2 cells with the learned potential PET-MAD, 64 runs (164 atoms): 2,383 to 6,488 s each on 4 vCPUs (AMD EPYC, Intel Xeon).", "r²SCAN relaxation in our DFT code, 128 runs (164 atoms): 178 to 1,226 s each on 16 vCPUs (AMD EPYC, Intel Xeon).", "HSE06 single point in our DFT code, 4 runs (164 atoms): 500 to 1,017 s each on 16 vCPUs (AMD EPYC, Intel Xeon)."]}